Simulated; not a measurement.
{"formula": "MnPd4Au4", "space_group": "I4/mmm", "property": "magnetocrystalline anisotropy and orbital moments", "method": {"name": "r²SCAN with spin–orbit coupling, in the projected form, by second variation, summed by tetrahedra", "program": "dft", "known_error": "On 20 ferromagnetic metals in our tests, given their measured structures and orders, it had the measured easy direction for 16 and the anisotropy constant within a factor of two for 10, but another order can reverse its sign. r²SCAN has no unique form for spins that can tilt. On 60 random magnets with small cells, in the DFT code but with smearing, older PAW data and coarser k-meshes, the spin–orbit part in its multicollinear form, which we trust less, differed from the projected form's by a median of 21%, and had the other sign for 6. In the projected form, second variation came within 10% of self-consistent runs for 56 of the 58 of those that had both."}, "notes": ["With so heavy an element, second variation can be a third off a self-consistent result.", "The anisotropy is for 0 K, and includes the dipolar energy. We haven't tested the orbital moments against measurements.", "The remaining notes are on the crystal's structure and ground state.", "r²SCAN can give a metal moments that are too large, or that the real one lacks, and can choose the wrong order."], "structure": {"cell": {"a": 8.529, "c": 3.963}, "sites": [["Mn", "2a", 0, 0, 0], ["Pd", "8h", 0.3366, 0.3366, 0], ["Au", "8i", 0.3268, 0, 0]], "relaxed_in": "r²SCAN", "starting_structure": "a calculated one from the Alexandria database"}, "values": {"anisotropy_constant_MJ_per_m3": -0.51, "anisotropy_energy_meV_per_magnetic_atom": -0.46, "easy_plane_at_right_angles_to": "c", "direction_is_clear_of_the_k_point_error": true, "field_that_turns_it_out_of_the_plane_T": 3.4, "spin_magnetisation_T": 0.38, "orbital_moments_μB": {"spins along c": {"Mn": 0.013, "Pd": 0.005, "Au": 0.008}, "spins along a": {"Mn": 0.017, "Pd": 0.004, "Au": 0.008}}}, "ground_state": {"method": "r²SCAN", "program": "dft", "energy_above_hull_meV_per_atom": 4, "magnetic_order": "ferromagnetic"}, "notes_on_the_results": {"notes": ["Spin–orbit coupling is added to the collinear state by second variation. In r²SCAN the spin moments within atomic spheres are Mn 4.27, Pd 0.08 μB.", "The spins lie in the plane at right angles to c. Along c they cost 0.46 meV per magnetic atom more, so K = −0.51 MJ/m³, to within about 0.04 from the k-points and how they are summed.", "In meV per magnetic atom, the energy along a less that along c is made of −0.55 from spin–orbit coupling in second variation with smearing, +0.05 from removing the smearing and +0.04 from the dipolar fields between the atoms (without a sample's shape). Half the change in each element's spin–orbit energy is Mn +0.07, Pd −0.07, Au −0.57. That splits what two elements cause together equally between them, and would add up to the first part if second order were exact.", "Orbital moments are means over a site's atoms, projected on orthogonalised (Löwdin) atomic orbitals, in second variation, and positive where parallel to the atom's spin.", "As a magnet it has no easy axis, and so no magnetic hardness.", "The dipolar part is summed over the spin density of the run without spin–orbit coupling. It leaves out each atom's field on itself, taking an atom to be all the points that lie nearest to it.", "In its projected form, r²SCAN sees the spin density only along the direction that is being tested, so a tilt of the spins away from that direction has no exchange field.", "The finest k-mesh has 2,880 points. The directions' energies are summed on it by tetrahedra, which have no smearing but converge more slowly with the k-mesh. The density, the spin and orbital moments and the elements' shares have a Gaussian smearing of 0.1 eV. The PAW data and the cutoff, of 528 eV, are the defaults of the DFT code."]}, "run_times": {"this_property": ["r²SCAN single point (9 atoms, 360 k-points, spin-polarised): 55 s on 4 vCPUs (Intel Xeon).", "NumPy and SciPy, dipolar sum over the spin density: 10 s on 4 vCPUs (Intel Xeon).", "r²SCAN single point with force-theorem magnetic anisotropy, continued from the converged state (9 atoms, 360 k-points, 2,880-point k-mesh for the non-self-consistent bands, spin-polarised): 7.5 min on 4 vCPUs (Intel Xeon).", "Together these used 34 vCPU-minutes."]}}